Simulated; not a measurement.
{"material": "amorphous C₇₉B₁₂H₉ at 2.801 g/cm³", "family": "covalent amorphous films", "design": {"base": "C", "second": "H", "second_percent": 9, "third": "B", "third_percent": 12, "fourth": null, "fourth_percent": 0, "packing": 89}, "nominal_atomic_percent": {"B": 12.0, "C": 79.0, "H": 9.0}, "method": "One cell of this glass, which learned potentials quenched from the melt and DFT then relaxed. One cell's values scatter about the glass's. Springs hindered gas molecules from forming while it was hot, and where there is Si they also hinder any O from bonding to C or H. The density is an input. So fast a quench leaves far more dangling bonds than a real film has, and the composition may really crystallise or unmix. VASP then calculated the cells in r²SCAN+rVV10 at one k-point, without spin. A cell counts as relaxed if no force is over 0.15 eV/Å. A learned potential proposes how the ions follow a strain or a field, and directions in which it slides are pinned. That can leave one cell's modulus a fifth too high. The moduli are Voigt's averages, an upper bound. Neighbours are counted within 0.4 Å of the sum of their covalent radii but not across four-membered rings, and their means are over the atoms other than hydrogen. The mean bond length averages each kind of bond's median, and leaves out bonds to hydrogen. The formation energy is from the elements' crystals and molecules, whose runs had their own cutoff and k-meshes, with no correction. The electrons' responses are plain r²SCAN's. The spectrum is of independent electrons on a finer mesh, with the empty bands raised by HSE06's shift. The index is at 633 nm, from ε∞ in a finite field, with that spectrum's dispersion. A defect's absorption can pull a cell's index below √ε∞.", "check_against_measurements": {"summary": "Against measurements on deposited films, at their measured densities, this method's mean error, and its root-mean-square error in a change, were: Young's modulus 15% high and 31% (9 cases, and 4 with no value); index 31% high and 76% (10 cases, and 7 with no value); dielectric constant κ 4% low and 23% (13 cases, and 1 with no value). Over amorphous materials of all sorts, they were 1% high and 2% for 50 bond lengths, and 1% high and 13% for 53 coordination numbers. The index did no better than predicting no change. No formation energy or thermal conductivity was compared.", "properties": {"Young's modulus": {"bar": "missed, with an error in a change of 31%, against a bar of 22% and 143% for predicting no change", "least_change_taken_as_resolved": "37%"}, "dielectric constant κ": {"bar": "missed, with an error in a change of 23%, against a bar of 15% and 40% for predicting no change", "least_change_taken_as_resolved": "27%"}, "mean bond length": {"bar": "missed, with an error in a change of 2.7% among films, against a bar of 2% and 22% for predicting no change", "least_change_taken_as_resolved": "4%"}, "mean coordination number": {"bar": "missed, with an error in a change of 13% (15% among films), against a bar of 10% and 69% for predicting no change", "least_change_taken_as_resolved": "17%"}}, "failed": {"refractive index": "an error in a change of 76%, against a bar of 3.5% and 18% for predicting no change"}}, "atoms_in_the_cell": {"B": 12, "C": 83, "H": 10}, "density_g_per_cm3": 2.801, "youngs_modulus_gpa": 514.983, "mean_coordination": 3.537, "mean_bond_length_angstrom": 1.518, "formation_energy_ev_per_atom": 0.452, "pressure_gpa": 14.497, "bulk_modulus_gpa": 323.32, "shear_modulus_gpa": 208.574, "hse06_gap_between_levels_at_gamma_ev": 0.538, "failures": ["It gave no response to a field. Its gap in r²SCAN is under 0.25 eV, which is too narrow for a finite field."], "structure_from_the_learned_potential": {"cubic_cell_side_angstrom": 8.767, "positions_angstrom": {"B": [[4.103, 6.102, 5.149], [7.901, 0.129, 5.67], [5.081, 6.553, 8.181], [2.846, 4.765, 6.073], [2.244, 0.476, 8.691], [1.191, 6.903, 8.276], [5.144, 4.576, 1.834], [7.944, 4.922, 5.151], [3.528, 0.706, 1.405], [5.273, 2.449, 2.251], [3.972, 1.464, 7.376], [1.208, 4.567, 6.362]], "C": [[3.898, 3.649, 4.182], [2.633, 0.964, 2.639], [3.317, 0.039, 7.587], [8.684, 0.091, 0.388], [5.041, 8.153, 5.645], [5.115, 8.064, 1.758], [2.851, 7.167, 1.781], [6.129, 7.125, 5.985], [0.255, 3.714, 5.197], [1.446, 7.292, 6.751], [3.198, 5.888, 1.744], [0.351, 1.084, 5.519], [6.667, 1.055, 5.822], [4.67, 1.63, 1.002], [6.276, 8.633, 1.019], [1.445, 7.676, 1.882], [8.535, 6.215, 8.65], [6.414, 4.73, 4.917], [1.076, 6.083, 4.39], [5.272, 7.656, 3.109], [2.988, 1.493, 4.94], [5.054, 5.257, 7.094], [3.048, 3.419, 0.376], [7.606, 7.053, 3.996], [3.355, 5.013, 4.563], [6.829, 6.202, 1.827], [7.867, 2.37, 8.383], [2.231, 2.447, 2.736], [4.327, 8.19, 4.127], [3.83, 7.992, 1.073], [1.875, 3.042, 8.265], [7.27, 4.589, 7.707], [0.21, 1.313, 2.694], [5.328, 0.748, 5.864], [7.52, 7.373, 5.428], [5.894, 1.05, 0.484], [3.533, 4.678, 8.643], [0.791, 2.565, 2.466], [1.31, 0.186, 2.829], [7.473, 3.709, 2.253], [6.473, 7.038, 7.495], [4.243, 2.497, 8.627], [2.586, 2.793, 4.242], [0.875, 4.132, 7.926], [8.021, 6.767, 1.183], [7.625, 8.181, 0.91], [0.882, 5.31, 0.121], [2.954, 3.499, 1.965], [0.12, 3.77, 2.156], [7.081, 2.351, 5.591], [0.961, 6.156, 5.879], [6.828, 2.455, 2.577], [1.233, 8.169, 0.46], [0.921, 5.051, 1.655], [3.706, 7.586, 5.424], [7.638, 6.019, 7.485], [6.12, 3.332, 5.262], [4.31, 3.563, 2.65], [7.586, 1.325, 2.853], [6.537, 6.985, 3.135], [0.082, 6.522, 3.553], [2.555, 8.265, 6.306], [8.518, 2.391, 5.488], [6.524, 2.114, 8.551], [4.332, 5.457, 0.791], [5.525, 5.753, 5.702], [2.28, 4.858, 2.303], [1.877, 0.844, 5.754], [3.632, 0.743, 3.783], [2.038, 5.062, 3.886], [5.557, 3.083, 8.261], [8.242, 6.17, 6.064], [1.567, 3.802, 4.672], [3.903, 7.624, 8.351], [5.935, 4.275, 7.695], [4.248, 1.802, 5.823], [4.796, 2.989, 5.181], [6.602, 4.778, 1.994], [8.242, 3.656, 7.993], [1.402, 1.73, 8.606], [0.418, 6.501, 2.123], [0.078, 1.415, 8.693], [3.686, 4.862, 7.276]], "H": [[6.008, 6.453, 1.152], [6.884, 7.998, 7.759], [0.586, 7.976, 6.749], [1.903, 1.451, 6.658], [4.499, 1.396, 3.504], [3.073, 6.917, 8.258], [2.42, 2.922, 7.313], [6.173, 4.847, 3.854], [7.069, 0.44, 3.169], [1.266, 8.573, 3.845]]}}, "structure_relaxed_by_dft": {"cubic_cell_side_angstrom": 8.767, "positions_angstrom": {"B": [[4.12, 6.093, 5.138], [7.9, 0.12, 5.664], [5.07, 6.554, 8.204], [2.864, 4.653, 6.061], [2.194, 0.443, 8.631], [1.421, 6.849, 8.275], [5.128, 4.62, 1.873], [7.908, 4.886, 5.232], [3.534, 0.72, 1.44], [5.285, 2.462, 2.222], [3.915, 1.489, 7.381], [1.21, 4.576, 6.353]], "C": [[3.902, 3.651, 4.182], [2.619, 0.988, 2.637], [3.296, 0.043, 7.565], [8.675, 0.053, 0.336], [5.041, 8.144, 5.641], [5.132, 8.077, 1.779], [2.859, 7.185, 1.8], [6.13, 7.137, 5.997], [0.235, 3.72, 5.19], [1.47, 7.272, 6.75], [3.203, 5.906, 1.763], [0.351, 1.086, 5.498], [6.656, 1.039, 5.802], [4.677, 1.637, 1.002], [6.279, 8.626, 1.015], [1.439, 7.682, 1.875], [8.466, 6.12, 8.71], [6.411, 4.731, 4.97], [1.121, 6.115, 4.383], [5.259, 7.656, 3.112], [2.981, 1.501, 4.941], [5.038, 5.304, 7.123], [3.046, 3.419, 0.397], [7.623, 7.085, 4.001], [3.378, 5.008, 4.54], [6.841, 6.212, 1.869], [7.864, 2.353, 8.336], [2.222, 2.46, 2.746], [4.302, 8.177, 4.12], [3.815, 8.035, 1.069], [1.874, 3.034, 8.268], [7.27, 4.602, 7.727], [0.202, 1.324, 2.686], [5.324, 0.741, 5.833], [7.523, 7.371, 5.437], [5.887, 1.028, 0.447], [3.537, 4.665, 8.639], [0.79, 2.578, 2.438], [1.298, 0.198, 2.806], [7.474, 3.711, 2.184], [6.465, 7.068, 7.51], [4.223, 2.506, 8.63], [2.58, 2.801, 4.244], [0.882, 4.121, 7.902], [8.026, 6.763, 1.22], [7.632, 8.173, 0.91], [0.887, 5.329, 0.088], [2.953, 3.51, 1.967], [0.124, 3.784, 2.092], [7.071, 2.345, 5.586], [0.977, 6.141, 5.883], [6.823, 2.459, 2.548], [1.228, 8.113, 0.424], [0.927, 5.06, 1.664], [3.699, 7.571, 5.421], [7.642, 6.057, 7.487], [6.103, 3.332, 5.299], [4.309, 3.575, 2.649], [7.578, 1.332, 2.829], [6.563, 7.0, 3.155], [0.115, 6.529, 3.567], [2.551, 8.266, 6.282], [8.51, 2.383, 5.46], [6.515, 2.096, 8.506], [4.35, 5.48, 0.77], [5.514, 5.759, 5.722], [2.279, 4.872, 2.308], [1.869, 0.841, 5.733], [3.62, 0.748, 3.782], [2.058, 5.072, 3.869], [5.555, 3.085, 8.249], [8.254, 6.161, 6.067], [1.576, 3.824, 4.705], [3.898, 7.655, 8.353], [5.927, 4.296, 7.711], [4.228, 1.789, 5.836], [4.771, 3.012, 5.237], [6.606, 4.791, 2.023], [8.24, 3.654, 7.984], [1.402, 1.723, 8.619], [0.438, 6.505, 2.134], [0.076, 1.391, 8.664], [3.685, 4.818, 7.262]], "H": [[6.047, 6.476, 1.183], [6.881, 8.032, 7.75], [0.597, 7.955, 6.796], [1.906, 1.442, 6.639], [4.501, 1.378, 3.526], [3.048, 6.904, 8.266], [2.446, 2.892, 7.325], [6.211, 4.84, 3.898], [7.063, 0.453, 3.168], [1.252, 8.564, 3.815]]}}, "run_times": ["melt and quenches on learned NEPs in LAMMPS, and an anneal on PET-MAD-S 1.6, 6 runs (104 to 106 atoms): 3,708 to 6,597 s each on 4 vCPUs (AMD EPYC, Intel Xeon).", "r²SCAN+rVV10 relaxation in VASP, 6 runs (104 to 106 atoms): 265 to 640 s each on 16 vCPUs (AMD EPYC).", "r²SCAN response to a field in VASP, with no result, 3 runs: 47 to 2,070 s each on 16 vCPUs (AMD EPYC, Intel Xeon).", "r²SCAN+rVV10 elastic constants in VASP, 6 runs (104 to 106 atoms): 656 to 1,146 s each on 16 vCPUs (AMD EPYC).", "HSE06 levels in VASP, 4 runs (105 to 106 atoms): 40 to 67 s each on 16 vCPUs (AMD EPYC, Intel Xeon).", "r²SCAN optical spectrum in VASP, 4 runs (105 to 106 atoms): 176 to 325 s each on 16 vCPUs (AMD EPYC, Intel Xeon).", "r²SCAN response to a field in VASP (105 atoms): 1,116 s on 16 vCPUs (Intel Xeon).", "r²SCAN+rVV10 force constants in VASP (105 atoms): 445 s on 16 vCPUs (AMD EPYC)."]}